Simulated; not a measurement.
{"formula": "NaH3Se2O6", "space_group": "P2_1/c", "property": "relaxed structure and formation energy", "method": {"name": "r²SCAN", "program": "dft", "known_error": "On oxides and halides in our tests, it missed measured formation enthalpies by 0.07 eV per atom and volumes by 1% on average. Its competing phases and elements may have used one too. Put on one zero, their energies agreed within 0.13 meV per atom in nine of ten, but about one magnetic run in fifty ended in another state."}, "notes": ["The hull is built from a list of measured and predicted phases of these elements, in the same method. Most of those were relaxed by a learned potential and then loosely by DFT, which in a few left the potential's cell as it was.", "The formation energy leaves out zero-point energy, which matters with so much hydrogen.", "A label such as H1 counts that element's sites, in the structure's order.", "The formation energy is relative to bcc Na, H₂ molecules, trigonal Se and O₂ molecules.", "The gap in r²SCAN is typically 20 to 30% too narrow, by our tests."], "values": {"formation_energy_eV_per_atom": -1.054, "energy_above_hull_meV_per_atom": 28, "cohesive_energy_eV_per_atom": 3.57, "band_gap_eV": 4.72, "gap_is_direct": false, "least_direct_gap_eV": 4.75, "density_g_per_cm3": 3.25, "volume_Å3_per_atom": 11.93, "magnetic_order": "none", "dimensions_of_bonding": 3, "is_polar": false, "nearest_neighbours_Å": {"H–O": 1.01, "Se–O": 1.66, "Na–O": 2.33}, "neighbours": {"Na": "8 O (6 at 2.33 to 2.60 and 2 at 2.97 Å)", "H1": "2 O at 1.20 Å (180° apart)", "H2": "1 O at 1.01 Å, facing 1 O at 1.57 Å (O–H···O 169°)", "Se": "3 O (1 at 1.66, 1 at 1.72 and 1 at 1.79 Å) [SeO₃ trigonal pyramid]", "O1": "1 H at 1.01 Å, 1 Se at 1.79 Å and 1 Na at 2.60 Å", "O2": "1 H at 1.20 Å, 1 Se at 1.72 Å and 1 Na at 2.33 Å", "O3": "1 H at 1.57 Å (bonded to another atom), 1 Se at 1.66 Å and 2 Na at 2.47 and 2.97 Å"}, "lowest_mixture_of_other_formulas": [{"formula": "H2SeO3", "space_group": "P2_12_12_1", "share_of_atoms": 0.5, "formation_energy_eV_per_atom": -0.882, "structure_is_from": "the Materials Project"}, {"formula": "NaHSeO3", "space_group": "C2/c", "share_of_atoms": 0.5, "formation_energy_eV_per_atom": -1.259, "structure_is_from": "the Materials Project"}], "energy_above_that_mixture_meV_per_atom": 17}, "measured": ["Measured: density 3.18 g/cm³ (298 K, X-ray density, X-ray diffraction).", "Measured: formation enthalpy -1316.6 kJ/mol (single crystal, 298.15 K, solution/reaction calorimetry).", "Measured: formation enthalpy -1316.6 kJ/mol, or -1.1372 eV/atom (single crystal, 298.15 K, solution/reaction calorimetry).", "Measured: optical gap 4.95 eV (α, single crystal, 293 K, optical absorption edge).", "Measured: optical gap 4.9 eV (single crystal, 298 K, approximate value, optical absorption edge)."], "structure": {"cell": {"a": 4.338, "b": 6.266, "c": 11.144, "beta": 109.01}, "sites": [["Na", "2a", 0, 0, 0], ["H", "2c", 0, 0, 0.5], ["H", "4e", 0.1904, 0.0628, 0.8099], ["Se", "4e", 0.3067, 0.6378, 0.8476], ["O", "4e", 0.0264, 0.1835, 0.7946], ["O", "4e", 0.1108, 0.6485, 0.9588], ["O", "4e", 0.4555, 0.6161, 0.361]], "relaxed_in": "r²SCAN", "before_relaxation": {"source": "a calculated one from the Materials Project", "space_group": "P2_1/c", "cell": {"a": 4.69, "b": 5.959, "c": 11.224, "beta": 110.82}, "sites": [["Na", "2a", 0, 0, 0], ["H", "2c", 0, 0, 0.5], ["H", "4e", 0.1992, 0.0272, 0.8081], ["Se", "4e", 0.3019, 0.592, 0.8439], ["O", "4e", 0.0337, 0.1461, 0.7986], ["O", "4e", 0.1524, 0.6318, 0.9652], ["O", "4e", 0.4666, 0.6554, 0.3487]]}}, "notes_on_the_results": {"notes": ["DFT reaches this structure both by itself and after a learned potential has taken the relaxation's first steps. No distortion of lower symmetry was looked for, except any that an order of spins or orbitals brings, so the crystal may be unstable against one.", "Through its 8 O, Na shares edges with 2 Na and 2 Se, and corners with 4 Se. Through its 3 O, Se shares an edge with 1 Na, and corners with 2 Na.", "The crystal lies 28 meV per atom above another structure of this formula, one from the Materials Project in space group Pc. That structure has a formation energy of −1.082 eV per atom and 12.0 Å³ per atom, and is listed with 24 atoms in its primitive cell. On its own mesh of k-points, that structure's gap is 5.0 eV in r²SCAN.", "No moments survive from a start with parallel spins.", "The band gap is indirect, from Γ to a point near k = (0, 0.36, 0). The least direct gap lies at Γ. Here k is in the reciprocal axes of the conventional cell."]}, "run_times": {"relaxation_and_ground_state": ["The learned potential PET-MAD, first guess at the structure, which DFT may not use (24 atoms): 19 s on 4 vCPUs (Intel Xeon).", "r²SCAN single point, 2 runs (24 atoms, 36 k-points, spin-polarised): 20 to 21 s each on 4 vCPUs (AMD EPYC).", "r²SCAN single point (24 atoms, 144 k-points): 10 s on 16 vCPUs (AMD EPYC).", "r²SCAN relaxation, 3 runs (24 atoms): from 6 s (24 k-points, 2 steps) to 15 s (24 k-points, 11 steps) on 16 vCPUs (AMD EPYC), summing to 33 s.", "r²SCAN single point with band energies (24 atoms, 36 k-points, bands at 85 k-points): 19 s on 16 vCPUs (AMD EPYC).", "r²SCAN single point with band energies, 2 runs (24 atoms, 36 k-points): 11 s (bands at 14 k-points) and 14 s (bands at 9 k-points) on 4 vCPUs (AMD EPYC).", "Together these used 22 vCPU-minutes."]}}